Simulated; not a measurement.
{"film": "amorphous In–Ga–Zn oxide (In:Ga:Zn = 5:1:3)", "defect": "one added H", "series": "Added H atoms in amorphous In–Ga–Zn oxide (In:Ga:Zn = 5:1:3), from site to site", "method": "Plane-wave PAW DFT in our DFT code, at the one k-point (¼, ¼, ¼) and at the film's own fixed lattice. r²SCAN found the structures, with the middle of a smooth cutoff at 330 eV in the searches and then at 540 eV. HSE06, DD-PBE0 and HISS are single points at those structures, at 510 eV. DD-PBE0 has 1/ε∞ = 0.255 of exact exchange, by the film's calculated ε∞, and HISS is a double range-separated hybrid. An even number of electrons was relaxed without spin, and then tested for a lower magnetic state in r²SCAN, but in the hybrids only at saddles with a narrow gap. \"HSE06, relaxed\" is no single point, but has each structure converged again in HSE06. At each charge DFT relaxed starting structures about the site, and for a full shell that stayed there a learned potential proposed more. The lowest form at the site was taken, which needn't be the lowest in the cell. Where hops were searched, it then settled, step by step, into any lower minimum that it reaches with its electrons kept, either over less than 0.2 eV or, if that minimum is no hop away, by a way no higher than its lowest hop. Values are for the settled form unless they say otherwise. H was searched throughout one sphere, of radius 3.5 Å about an O, so its forms lie at different places. At +1 it's a hydroxyl. At −1 it was searched as H⁻ on metal, and separately as a hydroxyl beside two electrons that metals trap within 4.2 Å of the H, and a level takes the lower of those in each method unless it says otherwise. That second search mostly began by drawing two metals together as the O between them made way. It had no learned potential, hops or settling, so how fast its form arises is unknown, and charge 0 wasn't started from it. A hop moves an O or H by over 1.5 Å to another site, or changes what an H is bonded to. It keeps any trapped electrons at every minimum and saddle on its way, and in r²SCAN has a barrier back of at least 0.15 eV. Its barrier is r²SCAN's highest saddle over the start, with no zero-point energy or correction for images. Where it has several, those within 0.1 eV of that one were tested too, and some lower ones, as where its prefactor is large. Its rate adds the waiting time over any of them that lengthens the wait by a quarter or more in some method. An untested one may still be the slowest. A rate is along that one way, and counts no time in any minimum but the start. A hop's end may fall further. A single hop may be undone, so these aren't the activation energies of diffusion. Climbing-image nudged elastic bands (NEBs) ran towards the likeliest neighbouring minima. A saddle was sought at each hump, and any that converged was relaxed down both sides, until saddles, or NEBs with no hump, joined the two ends, or a few rounds had run. The lowest hops found are given, with each sort of end in turn. Rates are from harmonic transition-state theory with quantum modes and no thermal expansion, times Skodje and Truhlar's tunnelling factor for a parabolic barrier. A prefactor is one saddle's rate divided by exp(−barrier/kT), so it includes the zero-point energy, which the barrier leaves out. Every method's rate has r²SCAN's prefactor, in which any other mode within 15 cm⁻¹ of zero counts as 15. The modes are the whole cell's, at the lower cutoff. Structures and charges are r²SCAN's. In, Ga and Zn count as bonded to O within 2.65, 2.35 and 2.5 Å, and to H within 2.45, 2.2 and 2.25. A bond to O is broken or made if it passes that by 0.15 Å on both sides. Coordinates are in Å from the O, the vacant site, the H or the middle of two H.", "film's_making": "The film is modelled by 6 cubic, periodic and stoichiometric cells of 168 atoms, with no surface and no hydrogen of their own. A learned potential cooled each from a melt, at 10 K/ps from 1,900 to 700 K, at no pressure. 2 more of this film's cells were dropped for beginning to crystallise. r²SCAN relaxed the cells to zero pressure, though a cube keeps a shear stress of about 1 GPa, and aged them: it put a vacancy (neutral, and +2) or a proton at each O, or a hydride beside each metal atom, relaxed, undid that and relaxed again, and kept any form that was over 0.04 eV lower with no O–O or metal–metal bond. A wider search can still find lower ones. A sputtered or ALD film isn't made so, and its structure may differ.", "known_errors": "At 34 sites r²SCAN's search was repeated with twice the effort and another seed. Of their 50 lowest barriers, 37 stayed within 0.05 eV. The rest moved by a median of 24%, and three several-fold, mostly as the defect began in another form. At the full cutoff and with opposite finite differences, 12 hops' r²SCAN prefactors moved by 0.08 of a decade (root mean square; 20%), but the harmonic approximation itself wasn't tested. Converged again in cells eight times as large, in r²SCAN at the lower cutoff, 61 barriers moved by 0.10 eV (root mean square; 12% of their mean), and most where the defect rearranges the film widely. Nine more had saddles whose filled level lay over r²SCAN's conduction edge or within 0.3 eV of it, and at least four of those ionised. Even with their electrons kept at the defect, the nine fell by 25% on average (17% in HSE06 at those structures), and two by over 75%. At the same structures, 31 r²SCAN barriers differed in VASP by 0.05 eV (root mean square; 6%). Against the RPA at the same structures, 36 barriers of defects with H were on average 12% lower in r²SCAN, and 7 to 8% in HSE06 and DD-PBE0, while HISS's scattered by 12%. For 24 of bare vacancies, the root mean square difference was 5% in HSE06 and DD-PBE0, 10% in r²SCAN and 14% in HISS. ", "lab_check": "We found no measurement of single hops in a film, or of H⁻'s, so only H⁺'s long-range diffusion was tested. For H⁺ in crystalline In₂O₃, HSE06's diffusivity at 450 °C was 6 times the measured one, within our bar of 30 times, but its activation energy was 44% (0.21 eV) too high, which misses our bar of 25%. In amorphous InGaZnO₄, HSE06's diffusivity (a geometric mean of eight cells) was off from four measured ones by a factor of 12 (from the logarithms' root mean square), within the bar of 30, being about 12 times too low at 100 °C and 19 times too high at 400. Its activation energy was 54% (0.44 eV) over the slope through those four, which misses the bar of 25%, and the other methods' were 46 to 68% over. The search was widened after the first comparison, in which HSE06 had a factor of 14 and 61%. The four are from one study, by way of a later paper's figure, of films rich in H whose ratio we took to be 1:1:1, and don't lie on one line: deuterium's slope up to 200 °C is 0.89 eV, and H's from 300 °C is 1.29. In crystalline ZnO, where we set no bar as measured slopes disagree, HSE06's diffusivity at 300 °C was about 85 times two measured ones, which traps may lower. Models of films' anneals and transistors' drift that were built on like calculations have missed their tests against measurements.", "cell": {"atoms": "In40 Ga8 Zn24 O96", "side_Å": 12.89, "film's_density_g/cm³": 6.31}, "site": "cell 6, site 78, an O that was chosen at random, apart from its cell's others", "charges": [{"charge": "+1", "start": {"hydrogen_is": "a hydroxyl", "hydrogen": [{"nearest_O_Å": 0.997, "next_O_Å": 1.72, "between_those_O_Å": 2.66, "nearest_O's_metals": "Zn at 2.02 Å (4 O), Zn at 2.03 Å (4 O), Zn at 2.08 Å (4 O)", "Bader_charge_e": 0.61}]}, "search": "18 relaxations at neighbouring places, 37 NEBs and 41 saddles", "hops": [{"hop": "the proton moves to another O", "saddles_on_the_way": 3, "H_moves_Å": [1.81], "film's_change": {"furthest_move": "O by 0.67 Å", "move_over_0.5_Å": "3 O and 2 In", "bonds_broken": "3 In–O and 1 Zn–O", "bonds_made": "3 In–O and 1 Zn–O"}, "saddle": {"its_unstable_mode_moves_most": "H", "hydrogen": [{"nearest_O_Å": 1.219, "next_O_Å": 1.22, "between_those_O_Å": 2.43, "nearest_O's_metals": "Zn at 1.91 Å (4 O), In at 2.17 Å (6 O), In at 2.17 Å (6 O)", "Bader_charge_e": 0.61}], "atoms_within_3.5_Å_of_the_moving_H_xyz": "H 0.00 0.00 0.00; O -0.69 0.67 0.74; O 0.71 -0.78 -0.61; Zn 2.07 -0.52 0.63; In -0.68 -2.26 -0.28; Zn 0.48 2.16 1.01; O -0.76 0.96 -2.38; In -2.51 0.84 -0.43; O -0.96 -1.88 1.91; O -2.36 -1.18 -1.17; O 2.13 1.31 1.60; In -1.53 0.36 2.73; O 0.81 3.03 -0.76; Zn -1.49 -0.74 -2.95; Zn -0.81 2.77 -1.79; O 2.01 -1.30 2.48", "imaginary_wavenumber_cm⁻¹": 825}, "end": {"hydrogen_is": "a hydroxyl", "hydrogen": [{"nearest_O_Å": 0.995, "next_O_Å": 1.72, "between_those_O_Å": 2.71, "nearest_O's_metals": "Zn at 1.94 Å (4 O), In at 2.22 Å (6 O), In at 2.22 Å (6 O)", "Bader_charge_e": 0.61}]}, "end_over_the_start_eV": {"r²SCAN": 0.73, "HSE06": 0.79, "DD-PBE0": 0.8, "HISS": 0.86, "HSE06, relaxed": 0.8}, "barrier_eV": {"r²SCAN": 0.9, "HSE06": 0.98, "DD-PBE0": 0.99, "HISS": 1.1, "HSE06, relaxed": 0.98}, "barrier's_range_across_methods": {"eV": 0.2, "percent_of_their_mean": 21}, "repeats": [{"method": "Exact exchange with RPA correlation in our DFT code, on r²SCAN's orbitals, with a screening cutoff of 200 eV and at the same k-point and structures. The program warns of so coarse a mesh, but in one InGaZnO₄ cell a 2×2×2 one moved a level and two barriers by under 0.01 eV (about 1% of a barrier).", "barrier_eV": 1.06}], "zero-point_change_eV": -0.14, "rates": {"100 °C": {"prefactor_THz": 470.0, "log10_of_the_rate_per_second": {"r²SCAN": 2.6, "HSE06": 1.5, "DD-PBE0": 1.3, "HISS": -0.2, "HSE06, relaxed": 1.4}, "range_in_decades": 2.8, "H's_rate_over_D's": 3.0}, "250 °C": {"prefactor_THz": 160.0, "log10_of_the_rate_per_second": {"r²SCAN": 5.6, "HSE06": 4.8, "DD-PBE0": 4.7, "HISS": 3.6, "HSE06, relaxed": 4.8}, "range_in_decades": 2.0, "H's_rate_over_D's": 2.3}, "400 °C": {"prefactor_THz": 92.0, "log10_of_the_rate_per_second": {"r²SCAN": 7.2, "HSE06": 6.7, "DD-PBE0": 6.6, "HISS": 5.7, "HSE06, relaxed": 6.6}, "range_in_decades": 1.5, "H's_rate_over_D's": 2.0}}}, {"hop": "the proton moves to another O", "saddles_on_the_way": 2, "at_the_highest": "H turns on its O", "H_moves_Å": [2.74], "film's_change": {"furthest_move": "Zn by 1.14 Å", "move_over_0.5_Å": "1 Zn and 1 O", "bonds_broken": "1 In–O and 1 Zn–O", "bonds_made": "1 In–O and 1 Zn–O"}, "saddle": {"its_unstable_mode_moves_most": "H", "hydrogen": [{"nearest_O_Å": 0.96, "next_O_Å": 2.11, "between_those_O_Å": 2.97, "nearest_O's_metals": "Zn at 1.92 Å (4 O), Zn at 1.94 Å (4 O)", "Bader_charge_e": 0.54}], "atoms_within_3.5_Å_of_the_moving_H_xyz": "H 0.00 0.00 0.00; O 0.69 0.66 0.04; O -1.24 -1.39 0.98; Zn -0.76 -1.77 -0.89; Zn 2.24 0.35 -1.08; Zn 0.32 2.48 0.55; In -1.51 0.54 2.02; O -0.91 -0.96 -2.58; O 0.89 -2.75 -0.79; O 2.13 -1.54 1.44; In 0.35 -2.09 2.26; O 0.31 0.11 3.10; O -2.87 1.18 0.62; O 1.42 1.79 -2.40; O -1.90 2.02 -2.01; O -0.98 2.61 2.09", "imaginary_wavenumber_cm⁻¹": 489}, "end": {"hydrogen_is": "a hydroxyl", "hydrogen": [{"nearest_O_Å": 1.037, "next_O_Å": 1.48, "between_those_O_Å": 2.5, "nearest_O's_metals": "Ga at 1.88 Å (4 O), Zn at 2.01 Å (5 O), In at 2.49 Å (6 O)", "Bader_charge_e": 0.63}]}, "end_over_the_start_eV": {"r²SCAN": -0.03, "HSE06": 0.01, "DD-PBE0": 0.02, "HISS": 0.08, "HSE06, relaxed": 0.01}, "barrier_eV": {"r²SCAN": 0.99, "HSE06": 1.04, "DD-PBE0": 1.04, "HISS": 1.07, "HSE06, relaxed": 1.04}, "barrier's_range_across_methods": {"eV": 0.08, "percent_of_their_mean": 7}, "zero-point_change_eV": -0.03, "rates": {"100 °C": {"prefactor_THz": 25.0, "log10_of_the_rate_per_second": {"r²SCAN": 0.0, "HSE06": -0.6, "DD-PBE0": -0.7, "HISS": -1.0, "HSE06, relaxed": -0.6}, "range_in_decades": 1.0, "H's_rate_over_D's": 1.4}, "250 °C": {"prefactor_THz": 23.0, "log10_of_the_rate_per_second": {"r²SCAN": 3.8, "HSE06": 3.4, "DD-PBE0": 3.3, "HISS": 3.1, "HSE06, relaxed": 3.4}, "range_in_decades": 0.7, "H's_rate_over_D's": 1.3}, "400 °C": {"prefactor_THz": 24.0, "log10_of_the_rate_per_second": {"r²SCAN": 5.9, "HSE06": 5.6, "DD-PBE0": 5.6, "HISS": 5.4, "HSE06, relaxed": 5.6}, "range_in_decades": 0.6, "H's_rate_over_D's": 1.3}}}, {"hop": "the proton moves to another O", "saddles_on_the_way": 3, "H_moves_Å": [3.87], "film's_change": {"furthest_move": "O by 0.55 Å", "move_over_0.5_Å": "1 O", "bonds_broken": "1 In–O", "bonds_made": "2 In–O"}, "saddle": {"its_unstable_mode_moves_most": "H", "hydrogen": [{"nearest_O_Å": 1.187, "next_O_Å": 1.28, "between_those_O_Å": 2.39, "nearest_O's_metals": "In at 2.11 Å (6 O), In at 2.17 Å (6 O), In at 2.38 Å (6 O)", "Bader_charge_e": 0.61}], "atoms_within_3.5_Å_of_the_moving_H_xyz": "H 0.00 0.00 0.00; O -1.06 0.06 0.53; O 1.24 -0.31 -0.01; In 0.38 -0.56 2.04; O -0.26 1.05 -2.06; Zn 2.17 1.31 0.32; Zn 1.40 -2.14 -0.63; O 0.77 1.54 2.13; In -2.54 -1.34 -0.03; O 0.48 -2.58 1.17; Ga -0.43 -0.65 -2.83; O 1.31 2.93 -0.27; In -1.93 2.21 -1.33; O 0.75 -1.99 -2.47; O -2.01 -1.50 -2.09; Ga 1.46 1.51 -2.59; In -2.61 1.37 1.77; Zn 0.13 3.22 1.22", "imaginary_wavenumber_cm⁻¹": 1047}, "end": {"hydrogen_is": "a hydroxyl", "hydrogen": [{"nearest_O_Å": 0.99, "next_O_Å": 1.73, "between_those_O_Å": 2.69, "nearest_O's_metals": "In at 2.15 Å (6 O), In at 2.16 Å (6 O), In at 2.52 Å (6 O)", "Bader_charge_e": 0.62}]}, "end_over_the_start_eV": {"r²SCAN": 0.08, "HSE06": 0.18, "DD-PBE0": 0.18, "HISS": 0.28, "HSE06, relaxed": 0.18}, "barrier_eV": {"r²SCAN": 1.02, "HSE06": 1.05, "DD-PBE0": 1.06, "HISS": 1.11}, "barrier's_range_across_methods": {"eV": 0.09, "percent_of_their_mean": 9}, "zero-point_change_eV": -0.13, "other_saddles_that_slow_it": [{"over_r²SCAN's_highest_eV": {"r²SCAN": -0.02, "HSE06": -0.01, "DD-PBE0": -0.02, "HISS": -0.04}, "imaginary_wavenumber_cm⁻¹": 489, "zero-point_change_eV": -0.03, "prefactor_THz": {"100 °C": 25.0, "250 °C": 23.0, "400 °C": 24.0}}], "rates": {"100 °C": {"prefactor_THz": 3800.0, "log10_of_the_rate_per_second": {"r²SCAN": 0.0, "HSE06": -0.6, "DD-PBE0": -0.7, "HISS": -1.1}, "range_in_decades": 1.0, "H's_rate_over_D's": 1.5}, "250 °C": {"prefactor_THz": 1100.0, "log10_of_the_rate_per_second": {"r²SCAN": 3.8, "HSE06": 3.4, "DD-PBE0": 3.3, "HISS": 3.1}, "range_in_decades": 0.7, "H's_rate_over_D's": 1.4}, "400 °C": {"prefactor_THz": 580.0, "log10_of_the_rate_per_second": {"r²SCAN": 5.9, "HSE06": 5.6, "DD-PBE0": 5.6, "HISS": 5.3}, "range_in_decades": 0.6, "H's_rate_over_D's": 1.3}}, "notes": ["At the saddle, relaxing in HSE06 led to another structure, with a move of 0.6 Å, so that has no value.", "Its rates, and H's over D's (in r²SCAN), count the other saddle given too, while the barrier and the prefactor beside them are those of r²SCAN's highest alone. A height over it is from single points at both saddles, as the search left them, with spin tested only at a narrow gap."]}]}, {"charge": "−1", "start": {"hydrogen_is": "H on metal", "hydrogen": [{"nearest_O_Å": 2.54, "its_metals": "Zn at 1.73 Å (4 O), Zn at 1.94 Å (4 O), In at 2.27 Å (5 O)", "Bader_charge_e": -0.5}]}, "search": "41 relaxations at neighbouring places, 15 NEBs and 21 saddles", "ionising": "It can give electrons to the conduction band, as it becomes a hydroxyl. In r²SCAN the lowest such way found has its top 1.07 eV over the start. That is only an upper bound, and has no rate, since the band lies well over its true edge at this k-point. That way is lower than any hop that was found at this charge, so in r²SCAN it would probably ionise first.", "hops": [{"hop": "H moves among the metals", "saddles_on_the_way": 2, "H_moves_Å": [4.31], "film's_change": {"furthest_move": "Zn by 1.09 Å", "move_over_0.5_Å": "2 Zn, 2 O and 1 Ga", "bonds_broken": "3 In–O and 2 Zn–O", "bonds_made": "2 Ga–O and 2 Zn–O"}, "saddle": {"its_unstable_mode_moves_most": "H", "hydrogen": [{"nearest_O_Å": 2.305, "its_metals": "Zn at 1.52 Å (3 O), Zn at 1.69 Å (4 O)", "Bader_charge_e": -0.35}], "atoms_within_3.5_Å_of_the_moving_H_xyz": "H 0.00 0.00 0.00; Zn 1.09 0.87 -0.58; Zn -1.61 -0.51 0.05; O -1.77 1.27 0.77; O -0.62 -2.24 0.12; O 2.20 -0.81 -0.74; O 0.72 -0.99 2.23; In 1.37 -2.24 0.65; O 0.08 2.41 -1.64; O -2.38 -0.53 -1.77; O 2.45 2.13 -0.04; Zn -1.08 2.92 1.18; In 1.36 -1.90 -2.49; O -2.74 -0.99 1.82", "imaginary_wavenumber_cm⁻¹": 288}, "end": {"hydrogen_is": "H on metal", "hydrogen": [{"nearest_O_Å": 2.399, "its_metals": "Zn at 1.69 Å (4 O), Zn at 1.99 Å (4 O), In at 2.07 Å (5 O)", "Bader_charge_e": -0.44}]}, "end_over_the_start_eV": {"r²SCAN": 0.62, "HSE06": 0.69, "DD-PBE0": 0.7, "HISS": 0.8, "HSE06, relaxed": 0.69}, "barrier_eV": {"r²SCAN": 1.2, "HSE06": 1.25, "DD-PBE0": 1.26, "HISS": 1.21, "HSE06, relaxed": 1.22}, "barrier's_range_across_methods": {"eV": 0.06, "percent_of_their_mean": 5}, "zero-point_change_eV": 0.02, "other_saddles_that_slow_it": [{"over_r²SCAN's_highest_eV": {"r²SCAN": -0.02, "HSE06": -0.02, "DD-PBE0": -0.03, "HISS": 0.02}, "imaginary_wavenumber_cm⁻¹": 153, "zero-point_change_eV": -0.03, "prefactor_THz": {"100 °C": 160.0, "250 °C": 170.0, "400 °C": 170.0}}], "rates": {"100 °C": {"prefactor_THz": 47.0, "log10_of_the_rate_per_second": {"HSE06": -3.2, "DD-PBE0": -3.4, "HISS": -2.9, "HSE06, relaxed": -2.9}, "range_in_decades": 0.5, "H's_rate_over_D's": 1.0}, "250 °C": {"prefactor_THz": 67.0, "log10_of_the_rate_per_second": {"HSE06": 1.7, "DD-PBE0": 1.6, "HISS": 1.9, "HSE06, relaxed": 2.0}, "range_in_decades": 0.4, "H's_rate_over_D's": 1.1}, "400 °C": {"prefactor_THz": 81.0, "log10_of_the_rate_per_second": {"HSE06": 4.5, "DD-PBE0": 4.4, "HISS": 4.6, "HSE06, relaxed": 4.7}, "range_in_decades": 0.3, "H's_rate_over_D's": 1.1}}, "notes": ["At the saddle, in r²SCAN, the highest filled level lies over the conduction edge or within 0.3 eV of it, so in a larger cell the band may take its electrons.", "At the end, in r²SCAN, the highest filled level lies over the conduction edge or within 0.3 eV of it, so in a larger cell the band may take its electrons.", "Its rates, and H's over D's (in r²SCAN), count the other saddle given too, while the barrier and the prefactor beside them are those of r²SCAN's highest alone. A height over it is from single points at both saddles, as the search left them, with spin tested only at a narrow gap. Relaxed HSE06 takes HSE06's."]}, {"hop": "H moves among the metals", "saddles_on_the_way": 3, "H_moves_Å": [4.45], "film's_change": {"furthest_move": "O by 1.19 Å", "move_over_0.5_Å": "1 O, 1 Ga, 1 In and 1 Zn", "bonds_broken": "2 In–O and 1 Zn–O", "bonds_made": "1 Ga–O and 1 Zn–O"}, "saddle": {"its_unstable_mode_moves_most": "H", "hydrogen": [{"nearest_O_Å": 2.082, "its_metals": "Zn at 1.79 Å (4 O), In at 1.83 Å (5 O)", "Bader_charge_e": -0.41}], "atoms_within_3.5_Å_of_the_moving_H_xyz": "H 0.00 0.00 0.00; Zn -0.53 -1.49 0.85; In 0.33 1.53 0.95; O -0.11 -1.50 -1.44; O -0.85 0.10 2.06; O 0.87 1.74 -1.17; In -0.04 0.32 -2.50; O 1.19 -2.35 0.88; Zn 1.77 -1.90 -1.01; In -2.81 -0.96 -0.90; O -2.22 0.72 -2.12; O -2.32 -2.24 0.63; O 3.16 -0.45 -0.91; O 2.34 2.05 1.21; Zn -2.54 1.05 2.11; O -0.84 3.23 0.94", "imaginary_wavenumber_cm⁻¹": 421}, "end": {"hydrogen_is": "H on metal", "hydrogen": [{"nearest_O_Å": 2.459, "its_metals": "Ga at 1.77 Å (4 O), In at 2.10 Å (5 O)", "Bader_charge_e": -0.49}]}, "end_over_the_start_eV": {"r²SCAN": 0.5, "HSE06": 0.57, "DD-PBE0": 0.58, "HISS": 0.75}, "barrier_eV": {"r²SCAN": 1.43, "HSE06": 1.42, "DD-PBE0": 1.43, "HISS": 1.49, "HSE06, relaxed": 1.41}, "barrier's_range_across_methods": {"eV": 0.08, "percent_of_their_mean": 5}, "zero-point_change_eV": 0.0, "rates": {"100 °C": {"prefactor_THz": 48.0, "log10_of_the_rate_per_second": {"HSE06": -5.5, "DD-PBE0": -5.6, "HISS": -6.4, "HSE06, relaxed": -5.4}, "range_in_decades": 1.0, "H's_rate_over_D's": 1.2}, "250 °C": {"prefactor_THz": 55.0, "log10_of_the_rate_per_second": {"HSE06": 0.1, "DD-PBE0": 0.0, "HISS": -0.6, "HSE06, relaxed": 0.1}, "range_in_decades": 0.7, "H's_rate_over_D's": 1.3}, "400 °C": {"prefactor_THz": 59.0, "log10_of_the_rate_per_second": {"HSE06": 3.2, "DD-PBE0": 3.1, "HISS": 2.6, "HSE06, relaxed": 3.2}, "range_in_decades": 0.6, "H's_rate_over_D's": 1.3}}, "notes": ["At the saddle, in r²SCAN, the highest filled level lies over the conduction edge or within 0.3 eV of it, so in a larger cell the band may take its electrons.", "At the end, relaxing in HSE06 led to another structure, with a move of 0.6 Å, so that has no value."]}]}], "note_on_the_runs": "A run of rough relaxations has up to four, with the time of all and the steps of the longest.", "run_times": ["rough r²SCAN relaxations of a search, in our DFT code, 17 runs (169 atoms): 135 to 654 s each on 8 vCPUs (AMD EPYC).", "rough r²SCAN bands, with their saddles and descents, in our DFT code, 52 runs (169 atoms): 182 to 2,580 s each on 8 vCPUs (AMD EPYC, Intel Xeon).", "r²SCAN saddle search and single point, in our DFT code, 6 runs (169 atoms): 267 to 900 s each on 8 vCPUs (AMD EPYC).", "single points in HSE06, DD-PBE0, HISS, with the search for lower states, in our DFT code, 10 runs (169 atoms): 37 to 131 s each on one H200.", "HSE06 saddle search and single point, in our DFT code, 5 runs (169 atoms): 28 to 42 s each on one H200.", "r²SCAN relaxation and single point, in our DFT code, 5 runs (169 atoms): 238 to 295 s each on 8 vCPUs (AMD EPYC, Intel Xeon).", "HSE06 relaxation and single point, in our DFT code, 5 runs (169 atoms): 23 to 32 s each on one H200.", "the whole cell's rough r²SCAN force constants, by finite differences, in our DFT code, 7 runs (169 atoms): 177 to 242 s each on one H200.", "single point with r²SCAN, then the RPA, in our DFT code, 3 runs (169 atoms): 91 to 93 s each on one H200.", "single points in r²SCAN, HSE06, DD-PBE0, HISS, with the search for lower states, in our DFT code, 6 runs (169 atoms): 42 to 121 s each on one H100.", "the whole cell's rough r²SCAN force constants, by finite differences, in our DFT code (169 atoms): 219 s on one H100."]}